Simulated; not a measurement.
{"formula": "Ba2NiCuIn6", "space_group": "R-3m", "property": "electric field gradients and quadrupole couplings", "method": {"name": "r²SCAN", "program": "our DFT code", "known_error": "In our tests on 74 crystals, 83 quadrupole couplings of various elements lay typically 10% from the measured ones, and within 25% four times in five, though small ones can be far off."}, "notes": ["The gradients are for atoms at rest. Vzz is the tensor's principal value of largest size. A coupling is the size of eQVzz/h, for the isotope's tabulated quadrupole moment Q (Stone, IAEA, INDC(NDS)-0833, 2021).", "Spin–orbit coupling is left out, which can move the gradients at and beside In. In our tests it moved some heavy elements' by next to nothing, and Bi's in Bi₂Se₃ by over half.", "The gradient at Ni is less sure than the known error says. In our repeats of gradients over 0.3 × 10²¹ V/m² that passed our other checks, our DFT code's and VASP's sizes differed by over a quarter at 17 of 48 sites of Ni and 12 of 44 of Ir, against 4% of all others."], "caution": "Some of these results are doubtful; see the notes after them.", "values": {"sites": {"Ba": {"Vzz_1e21_V_per_m2": -5.6, "asymmetry": 0.0, "isotope": "137Ba", "quadrupole_coupling_size_MHz": 32.0, "highest_NQR_line_MHz": 16.0}, "Ni": {"Vzz_1e21_V_per_m2": -1.98, "asymmetry": 0.0, "isotope": "61Ni", "quadrupole_coupling_size_MHz": 7.74, "highest_NQR_line_MHz": 3.87}, "Cu": {"Vzz_1e21_V_per_m2": 1.04, "asymmetry": 0.0, "Vzz_axis": "along c", "isotope": "63Cu", "quadrupole_coupling_size_MHz": 5.55, "highest_NQR_line_MHz": 2.78}, "In": {"Vzz_1e21_V_per_m2": -11.4, "asymmetry": 0.45, "isotope": "115In", "quadrupole_coupling_size_MHz": 212, "highest_NQR_line_MHz": 34.8}}}, "structure": {"cell": {"a": 7.02, "c": 18.876}, "sites": [["Ba", "6c", 0, 0, 0.2083], ["Ni", "3a", 0, 0, 0], ["Cu", "3b", 0, 0, 0.5], ["In", "18h", 0.1437, 0.8563, 0.6095]], "relaxed_in": "r²SCAN", "starting_structure": "a calculated one from the Alexandria database"}, "ground_state": {"method": "r²SCAN", "program": "our DFT code", "energy_above_hull_meV_per_atom": 122, "magnetic_order": "none"}, "notes_on_the_results": {"notes": ["By Löwdin's projections, Cu's d orbitals hold 9.74 electrons, and dxy + dx²−y² − (dxz + dyz)/2 − dz² is +0.03, with z along the axis of Vzz. These counts move charge from anions to cations, so they compare only between sites with like neighbours, and to about 0.03 electron. A positive imbalance makes Vzz more positive, but uneven p orbitals, which aren't counted, often outweigh it.", "At Ba, Ni and In, a coarser mesh of k-points may change the gradient by up to a quarter, or by 0.04 × 10²¹ V/m² where it is small."]}, "run_times": {"this_property": ["Our DFT code, r²SCAN single point with electric field gradients, 2 runs (10 atoms): 9 s (9×9×9 k-mesh) and 15 s (12×12×12 k-mesh) on 16 vCPUs (AMD EPYC).", "Our DFT code, r²SCAN single point (10 atoms, 7×7×7 k-mesh): 24 s on 4 vCPUs (Intel Xeon).", "Together these used 8.0 vCPU-minutes."]}}